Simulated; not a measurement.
{"formula": "La3Si3Cl2", "space_group": "C2/m", "property": "relaxed structure and formation energy", "method": {"name": "r²SCAN+rVV10", "program": "dft", "known_error": "On compounds with a large volume per atom in our tests, it missed measured formation enthalpies by 0.06 eV per atom and volumes by 1.7% on average. Its competing phases and elements may have used one too. Put on one zero, their energies agreed within 0.13 meV per atom in nine of ten, but about one magnetic run in fifty ended in another state."}, "notes": ["A learned potential took the relaxation's first steps, and DFT finished it. No distortion of lower symmetry was looked for, except any that an order of spins or orbitals brings, so the crystal may be unstable against one.", "The hull is built from a list of measured and predicted phases of these elements, in the same method. Most of those were relaxed by a learned potential and then loosely by DFT, which in a few left the potential's cell as it was.", "The states at the Fermi level are averaged over about 0.1 eV.", "A label such as La1 counts that element's sites, in the structure's order.", "The formation energy is relative to double hcp La, diamond Si and Cl₂ molecules.", "Our list of phases has no other structure of this formula, so none was compared."], "values": {"formation_energy_eV_per_atom": -1.543, "energy_above_hull_meV_per_atom": 0, "cohesive_energy_eV_per_atom": 5.26, "band_gap_eV": 0.0, "states_at_fermi_level_per_eV_per_atom": 0.29, "unenhanced_sommerfeld_coefficient_mJ_per_K2_per_mol_of_atoms": 0.67, "density_g_per_cm3": 4.7, "volume_Å3_per_atom": 25.24, "magnetic_order": "none", "dimensions_of_bonding": 3, "is_polar": false, "nearest_neighbours_Å": {"Si–Si": 2.37, "La–Cl": 2.88}, "neighbours": {"La1": "1 Cl at 3.00 Å, 8 Si at 3.13 to 3.19 Å and 5 La at 3.95 to 4.08 Å", "La2": "3 Cl (2 at 3.05 and 1 at 3.16 Å), 6 Si (2 at 3.10, 2 at 3.15 and 2 at 3.31 Å) and 3 La (1 at 3.97, 1 at 4.07 and 1 at 4.08 Å)", "La3": "4 Cl (1 at 2.88, 1 at 3.01 and 2 at 3.02 Å), 4 Si (2 at 3.06 and 2 at 3.13 Å) and 3 La (1 at 3.95 and 2 at 3.97 Å)", "Si1, Si2 and Si3": "2 Si at 2.37 to 2.43 Å (111 to 119° apart) and 6 La at 3.06 to 3.31 Å", "Cl1": "4 La (1 at 3.00, 1 at 3.01 and 2 at 3.02 Å)", "Cl2": "4 La (1 at 2.88, 2 at 3.05 and 1 at 3.16 Å)"}, "lowest_mixture_of_other_formulas": [{"formula": "La4Si4Cl3", "space_group": "C2/m", "share_of_atoms": 0.917, "formation_energy_eV_per_atom": -1.566, "structure_is_by_analogy": true}, {"formula": "LaSi", "space_group": "Cmcm", "share_of_atoms": 0.083, "formation_energy_eV_per_atom": -0.824, "structure_is_from": "the Materials Project"}], "energy_above_that_mixture_meV_per_atom": -39}, "structure": {"cell": {"a": 18.078, "b": 4.248, "c": 10.621, "beta": 97.96}, "sites": [["La", "4i", 0.0359, 0, 0.3305], ["La", "4i", 0.1167, 0, 0.9908], ["La", "4i", 0.1806, 0, 0.6483], ["Si", "4i", 0.4116, 0, 0.2229], ["Si", "4i", 0.4356, 0, 0.4491], ["Si", "4i", 0.4814, 0, 0.8886], ["Cl", "4i", 0.2032, 0, 0.3724], ["Cl", "4i", 0.2735, 0, 0.892]], "relaxed_in": "r²SCAN+rVV10", "before_relaxation": {"source": "a calculated one from the Materials Project", "space_group": "C2/m", "cell": {"a": 18.154, "b": 4.264, "c": 10.652, "beta": 97.98}, "sites": [["La", "4i", 0.0358, 0, 0.3308], ["La", "4i", 0.116, 0, 0.9904], ["La", "4i", 0.1801, 0, 0.6487], ["Si", "4i", 0.412, 0, 0.2229], ["Si", "4i", 0.436, 0, 0.4487], ["Si", "4i", 0.4816, 0, 0.8887], ["Cl", "4i", 0.2034, 0, 0.3737], ["Cl", "4i", 0.2735, 0, 0.8918]]}}, "notes_on_the_results": {"notes": ["Through its 1 Cl, La1 shares corners with 3 La (La–Cl–La 83 to 133°). Through its 3 Cl, La2 shares edges with 2 La, and corners with 5 La (La–Cl–La 82 to 129°). Through its 4 Cl, La3 shares edges with 2 La, and corners with 8 La (La–Cl–La 82 to 133°). That count leaves out Si.", "The relaxed crystal is itself among the listed phases, one from the Materials Project, and the Materials Project or the COD lists a sample in its space group.", "No lower state came from starting with parallel spins.", "Its electrons could fill whole bands, but these overlap the next by at least 1.15 eV."]}, "run_times": {"relaxation_and_ground_state": ["r²SCAN+rVV10 single point (16 atoms, 24 k-points, spin-polarised): 32 s on 4 vCPUs (AMD EPYC).", "r²SCAN+rVV10 single point, 4 runs (16 atoms): from 10 s (108 k-points, light settings) to 18 s (240 k-points) on 16 vCPUs (AMD EPYC), summing to 57 s.", "r²SCAN+rVV10 relaxation (16 atoms, 108 k-points, 7 steps): 23 s on 16 vCPUs (AMD EPYC).", "r²SCAN+rVV10 single point with band energies (16 atoms, 120 k-points, bands at 168 k-points): 27 s on 16 vCPUs (AMD EPYC).", "Together these used 31 vCPU-minutes."]}}